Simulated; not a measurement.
{"formula": "C4H14Cl2N2S2Te", "space_group": "P-1", "property": "Bader charges", "method": {"name": "r²SCAN+rVV10, with Bader's analysis of the density", "program": "our DFT code", "known_error": "In our tests on over 100 crystals, our DFT code's and VASP's mean charges of an element differed by 0.01 e in the median, and by about 0.3 e at most, in perchlorates, where our DFT code's match a calculation with all the electrons."}, "notes": ["Sites are numbered by element in the order of the structure's list, and are given only where an element's atoms differ by 0.05 e or more.", "A Bader charge is not an oxidation state: in a salt it's usually smaller, and in an alloy it also counts how the atoms share the space.", "Our own script averages the atoms' charges, and gives any maximum of the density on a bond between two like atoms of a non-metal or metalloid to those atoms.", "The values leave out spin–orbit coupling.", "The remaining notes are on the crystal's structure and ground state.", "In a crystal of molecules, the gap in r²SCAN+rVV10 was typically 35 to 45% narrower than by G₀W₀ in our tests."], "structure": {"cell": {"a": 4.743, "b": 11.084, "c": 12.597, "alpha": 114.63, "beta": 96.49, "gamma": 91.78}, "sites": [["C", "2i", 0.055, 0.0335, 0.3174], ["C", "2i", 0.0555, 0.5265, 0.2621], ["C", "2i", 0.139, 0.033, 0.7992], ["C", "2i", 0.1496, 0.5229, 0.1504], ["H", "2i", 0.02, 0.1347, 0.4942], ["H", "2i", 0.0409, 0.4951, 0.9131], ["H", "2i", 0.0795, 0.3915, 0.7034], ["H", "2i", 0.0651, 0.566, 0.7537], ["H", "2i", 0.1829, 0.9619, 0.335], ["H", "2i", 0.1964, 0.1146, 0.3197], ["H", "2i", 0.2276, 0.8318, 0.5947], ["H", "2i", 0.2571, 0.979, 0.5821], ["H", "2i", 0.2608, 0.6179, 0.1657], ["H", "2i", 0.2631, 0.9603, 0.8167], ["H", "2i", 0.2817, 0.1124, 0.7996], ["H", "2i", 0.2348, 0.5663, 0.4359], ["H", "2i", 0.4277, 0.6332, 0.3696], ["H", "2i", 0.4209, 0.4684, 0.3358], ["N", "2i", 0.1175, 0.907, 0.5846], ["N", "2i", 0.2988, 0.549, 0.3555], ["Te", "2i", 0.2511, 0.1953, 0.0905], ["S", "2i", 0.089, 0.8954, 0.0863], ["S", "2i", 0.4021, 0.4006, 0.0836], ["Cl", "2i", 0.3199, 0.6736, 0.6356], ["Cl", "2i", 0.4109, 0.1795, 0.6108]], "relaxed_in": "r²SCAN+rVV10", "starting_structure": "a measured one from the Crystallography Open Database"}, "values": {"mean_charges_e": {"C": 0.1, "H": 0.25, "N": -1.15, "Te": 0.61, "S": -0.32, "Cl": -0.77}, "charges_of_unlike_sites_e": {"C1": 0.29, "C2": 0.29, "C3": -0.1, "C4": -0.1, "H1": 0.48, "H2": 0.07, "H3": 0.07, "H4": 0.1, "H5": 0.08, "H6": 0.07, "H7": 0.49, "H8": 0.48, "H9": 0.08, "H10": 0.06, "H11": 0.07, "H12": 0.48, "H13": 0.48, "H14": 0.48}, "mean_basin_volumes_Å3": {"C": 8.5, "H": 4.8, "N": 13.2, "Te": 34.9, "S": 28.4, "Cl": 35.5}}, "ground_state": {"method": "r²SCAN+rVV10", "program": "our DFT code", "energy_above_hull_meV_per_atom": 85, "magnetic_order": "none"}, "notes_on_the_results": {"notes": ["The basins leave out 2% of the cell, where the density is under 0.001 electrons per bohr³."]}, "run_times": {"this_property": ["Our DFT code, r²SCAN+rVV10 single point with Bader charges (50 atoms, 72 k-points): 44 s on 16 vCPUs (Intel Xeon)."]}}